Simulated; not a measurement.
{"formula": "Ce5Ir4", "space_group": "Pnma", "property": "relaxed structure and formation energy", "method": {"name": "r²SCAN", "program": "our DFT code", "known_error": "On alloys and other crystals with few anions or none in our tests, it missed measured formation enthalpies by 0.05 eV per atom and volumes by 1.5% on average. Its competing phases and elements may have used any of our builds. Put on one zero, their energies agreed within 0.13 meV per atom in nine of ten, but about one magnetic run in fifty ended in another state."}, "notes": ["A learned potential took the relaxation's first steps, and DFT finished it. No distortion of lower symmetry was looked for, except any that an order of spins or orbitals brings, so the crystal may be unstable against one.", "The values with spin–orbit coupling rest on a further run, with no atom moved and the spins started along c. All the others leave it out. In our tests on six compounds, our DFT code and VASP differed by 0.01 eV per atom on average in the coupling's effect on the formation energy.", "The hull is built from a list of measured and predicted phases of these elements, in the same method. Most of those were relaxed by a learned potential and then loosely by DFT, which in a few left the potential's cell as it was.", "In our tests the cohesive energies of 22 transition metals missed by 0.4 eV per atom on average, and a compound carries its elements' errors in proportion.", "The states at the Fermi level are averaged over about 0.1 eV.", "A label such as Ce1 counts that element's sites, in the structure's order.", "The formation energy is relative to fcc Ce and fcc Ir.", "Our list of phases has no other structure of this formula, so none was compared.", "r²SCAN leaves the 4f electron of trivalent Ce at the Fermi level, which can make an insulator a metal. A partly filled 4f shell has several states in r²SCAN, and a calculation can end in one that is up to 0.1 eV per atom above the lowest.", "r²SCAN can give a metal moments that are too large, or that the real one lacks, and can choose the wrong order.", "The moment on Ce is the spin alone, without the orbital moment, which opposes the spin and is usually larger."], "caution": "Some of these results are doubtful; see the notes after them.", "values": {"formation_energy_eV_per_atom": -0.78, "energy_above_hull_meV_per_atom": 9, "cohesive_energy_eV_per_atom": 6.15, "band_gap_eV": 0.0, "states_at_fermi_level_per_eV_per_atom": 1.56, "unenhanced_sommerfeld_coefficient_mJ_per_K2_per_mol_of_atoms": 3.68, "density_g_per_cm3": 11.76, "volume_Å3_per_atom": 23.05, "magnetic_order": "ferromagnetic", "kind_of_order_is_decided_in_this_method": false, "net_moment_μB_per_formula_unit": 3.44, "formation_energy_with_spin_orbit_eV_per_atom": -0.762, "band_gap_with_spin_orbit_eV": 0.0, "states_at_fermi_level_with_spin_orbit_per_eV_per_atom": 1.63, "dimensions_of_bonding": 3, "is_polar": false, "nearest_neighbours_Å": {"Ce–Ir": 2.76, "Ir–Ir": 2.78}, "neighbours": {"Ce1": "6 Ir at 2.76 to 3.19 Å and 8 Ce at 3.44 to 3.55 Å", "Ce2": "7 Ir at 2.92 to 3.32 Å and 8 Ce at 3.44 to 3.88 Å", "Ce3": "6 Ir at 2.80 to 2.97 Å and 10 Ce at 3.48 to 4.06 Å", "Ir1": "1 Ir at 2.78 Å and 8 Ce at 2.88 to 3.32 Å", "Ir2": "8 Ce at 2.76 to 3.32 Å and 1 Ir at 2.78 Å", "Ir3": "8 Ce at 2.80 to 3.23 Å and 1 Ir at 3.05 Å"}, "lowest_mixture_of_other_formulas": [{"formula": "CeIr", "space_group": "Cmcm", "share_of_atoms": 0.556, "formation_energy_eV_per_atom": -0.864, "structure_is_by_analogy": true}, {"formula": "Ce5Ir3", "space_group": "P4/ncc", "share_of_atoms": 0.444, "formation_energy_eV_per_atom": -0.696, "structure_is_by_analogy": true}], "energy_above_that_mixture_meV_per_atom": 9}, "measured": ["Measured at an unlisted temperature: a = 7.436 Å, b = 14.776 Å and c = 7.626 Å (Moreau et al., Acta Crystallographica B 36, 912, 1980; COD 2106160). The relaxed volume is 1.0% smaller. In the measured cell, the relaxed fractional coordinates put every atom within 0.08 Å of its measured place.", "Measured: volume 23.27 Å³/atom (diffraction)."], "structure": {"cell": {"a": 7.399, "b": 14.782, "c": 7.586}, "sites": [["Ce", "4c", 0.1876, 0.25, 0.0242], ["Ce", "8d", 0.0076, 0.5927, 0.6779], ["Ce", "8d", 0.1547, 0.6208, 0.1653], ["Ir", "4c", 0.0461, 0.25, 0.6297], ["Ir", "4c", 0.3084, 0.25, 0.3682], ["Ir", "8d", 0.1877, 0.0369, 0.9578]], "relaxed_in": "r²SCAN", "before_relaxation": {"source": "a measured one from the Crystallography Open Database", "space_group": "Pnma", "cell": {"a": 7.436, "b": 14.776, "c": 7.626}, "sites": [["Ce", "4c", 0.18, 0.25, 0.018], ["Ce", "8d", 0.009, 0.5911, 0.6783], ["Ce", "8d", 0.159, 0.6228, 0.168], ["Ir", "4c", 0.044, 0.25, 0.62], ["Ir", "4c", 0.302, 0.25, 0.369], ["Ir", "8d", 0.1796, 0.0392, 0.9583]]}}, "notes_on_the_results": {"notes": ["The relaxed crystal is itself among the listed phases, one from the Materials Project, and the Materials Project or the COD lists a sample in its space group.", "The magnetic order is undecided, since the lowest states are too close to rank with confidence."]}, "run_times": {"relaxation_and_ground_state": ["The learned potential PET-MAD, first guess at the structure, which DFT may not use (36 atoms): 13 s on 4 vCPUs (AMD EPYC).", "Our DFT code, r²SCAN single point, 56 runs: from 23 s (36 atoms, 64 k-points, light settings) to 19 min (36 atoms, 120 k-points, spin-polarised) on 16 vCPUs, summing to 6.1 h.", "Our DFT code, r²SCAN relaxation (36 atoms, 48 k-points, spin-polarised, 7 steps): 8.2 min on 16 vCPUs (Intel Xeon).", "Our DFT code, r²SCAN single point with band energies (36 atoms, 120 k-points, bands at 84 k-points, spin-polarised): 6.7 min on 16 vCPUs (Intel Xeon).", "Our DFT code, r²SCAN single point with density of states (36 atoms, 24 k-points, 192-point k-mesh for the density of states, spin-polarised): 2.8 min on 16 vCPUs (Intel Xeon).", "Our DFT code, r²SCAN+SOC single point with density of states (36 atoms, 24 k-points, 192-point k-mesh for the density of states): 15 min on 16 vCPUs (Intel Xeon).", "Together these used 106 vCPU-hours."]}}